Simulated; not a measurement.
{"formula": "Li3NbO4", "space_group": "P2/c", "property": "spin–orbit splittings at the band edges", "method": {"name": "r²SCAN with spin–orbit coupling", "program": "dft", "known_error": "In our tests on 11 semiconductors with no atom heavier than tellurium, r²SCAN's split-off energies were typically 5% under the measured ones (in Carrier and Wei, arXiv:cond-mat/0403409), while its gaps are usually too narrow, and its spin splittings have had only one test against measurement (Sakano et al., arXiv:1205.3005)."}, "notes": ["The bands, and so the gap, were made self-consistent with spin–orbit coupling, with no atom moved.", "The crystal has an inversion, which with time reversal keeps every level twofold, so no band's spins are split.", "Coordinates of k are in the reciprocal axes of the conventional cell.", "The remaining notes are on the crystal's structure and ground state.", "In a wide-gap oxide of Ti, V, Nb, Ta, Mo or W, the gap in r²SCAN is typically 0 to 15% below the measured edge of absorption, by our tests."], "values": {"r²SCAN_gap_without_the_coupling_eV": 4.4, "r²SCAN_gap_with_the_coupling_eV": 4.4, "valence_top_at": "near k = (0.08, 0, −0.27)", "conduction_bottom_at": "Γ", "valence_spin_splitting_meV": 0, "valence_spin_splitting_coefficient_α_eV_Å": 0, "conduction_spin_splitting_meV": 0, "conduction_spin_splitting_coefficient_α_eV_Å": 0}, "structure": {"cell": {"a": 5.11, "b": 6.009, "c": 5.109, "beta": 108.78}, "sites": [["Li", "2e", 0, 0.0884, 0.25], ["Li", "2e", 0, 0.6283, 0.25], ["Li", "2f", 0.5, 0.8713, 0.25], ["Nb", "2f", 0.5, 0.3416, 0.25], ["O", "4g", 0.257, 0.136, 0.0172], ["O", "4g", 0.2749, 0.3901, 0.4976]], "relaxed_in": "r²SCAN", "starting_structure": "a calculated one from the Open Quantum Materials Database"}, "ground_state": {"method": "r²SCAN", "program": "dft", "energy_above_hull_meV_per_atom": 6, "magnetic_order": "none"}, "notes_on_the_results": {"notes": ["Without the coupling, neither edge is a threefold level that lies clear of the other bands, so no split-off energy is given.", "The remaining notes are on the crystal's structure and ground state.", "The crystal lies 6 meV per atom above another structure of this formula, a measured one (COD 2009724) in space group I-43m."]}, "run_times": {"this_property": ["r²SCAN+SOC single point with band energies (16 atoms, 60 k-points, with a search for the band edges over many further k-points): 9 s on 16 vCPUs (AMD EPYC)."]}}